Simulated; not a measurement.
{"formula": "YNi6As4", "space_group": "P-6m2", "property": "optical response and colour of a metal", "method": {"name": "r²SCAN", "program": "dft", "known_error": "In our tests on 21 metals, its reflectance near 633 nm missed the measured one by 4 percentage points in the median, but by 19 to 28 in copper, TiN and AuAl₂, and in an earlier test by 38 in VN."}, "notes": ["The spectrum is that of independent particles, without local fields or spin–orbit coupling. The free electrons' damping isn't calculated, but taken as 0.1 eV. The transitions between bands are smeared by 0.1 eV, and their lifetimes, which would smooth peaks and dips, are left out.", "A reflectance is a flat surface's at normal incidence, and the colour is that of its mirror reflection in daylight. They and ε are means over polarisations. The film is free-standing and has that mean ε, and the sunlight is AM1.5G. The sphere is far smaller than the wavelength, and a value for a range is a mean over photon energy. The dip is the lowest clear local minimum from 390 to 750 nm, and its place is only rough.", "The lowest plasmon is taken as the first energy at which ε₁ rises through zero with an ε₂ under 2, or under 5 if that zero is sharp. The strongest peak of energy loss can lie far higher. Over 8 eV ε₁ often grazes zero, so the plasmon can be many eV wide, and another zero could have counted. Its energy hasn't been tested against measurement."], "values": {"unscreened_plasma_energy_of_free_electrons_eV": 3.38, "least_unscreened_plasma_energy_over_polarisations_eV": 2.98, "polarisation_of_plasmon_and_onset": "along c", "lowest_plasmon_eV": 19.33, "interband_onset_eV": null, "reflectance_percent": {"450 nm": 42, "550 nm": 44, "633 nm": 46, "650 nm": 46}, "permittivity_at_633_nm": {"ε1": 2.4, "ε2": 14}, "dip_in_reflectance": {"wavelength_nm": 420, "reflectance_percent": 41}, "interband_ε2": {"0.5 eV": 90, "0.75 eV": 48, "1 eV": 32, "1.25 eV": 20, "1.5 eV": 15, "2 eV": 14, "3 eV": 12, "5 eV": 9.7}, "colour_CIELAB": {"L*": 73, "a*": 0, "b*": 3, "C*": 3}, "sunlight_absorbed_by_an_opaque_piece_percent": 46, "daylight_through_a_10_nm_film_percent": 31, "width_of_hyperbolic_range_eV": 0.0, "absorption_of_a_small_sphere_in_water_um2_per_um3": {"400 to 700 nm": 16, "700 to 1350 nm": 7.4}, "mean_interband_ε2_from_800_to_2500_nm": 37}, "structure": {"cell": {"a": 6.824, "c": 3.736}, "sites": [["Y", "1a", 0, 0, 0], ["Ni", "3j", 0.5388, 0.4612, 0], ["Ni", "3k", 0.204, 0.796, 0.5], ["As", "1c", "1/3", "2/3", 0], ["As", "3k", 0.8125, 0.1875, 0.5]], "relaxed_in": "r²SCAN", "starting_structure": "a calculated one from the Alexandria database"}, "ground_state": {"method": "r²SCAN", "program": "dft", "energy_above_hull_meV_per_atom": 69, "magnetic_order": "none"}, "notes_on_the_results": {"notes": ["The free electrons' plasma energy is 3.38 eV (3.0 across c and 4.1 along c). The plasmon is given for light polarised along c, where the crystal conducts best. That polarisation's ε₁ first rises through zero at 1.56 eV, but with an ε₂ of 13 that is too damped to count as a plasmon. The lowest zero that is sharp, or has little loss, is the plasmon at 19.33 eV.", "For light polarised along c, the ε₂ of the transitions between bands is already over 1 at 0.3 eV, the lowest energy that is looked at, so no onset is given. A clear window, in which it stays under 1 just above the plasmon, is looked for only where the plasmon lies under 5 eV.", "The absorption of a small sphere of it in water has no strong, clear peak between 0.5 and 5 eV, but rises to 49 μm² per μm³ by 5 eV. The sphere's plasmon needs ε₁ near −3.5 and a small ε₂.", "From 5.39 eV to 5.98 eV, ε₁ is negative for one polarisation and positive for another, and that is the widest of several such stretches. But to count as hyperbolic it has to be larger in size than ε₂ in both, and no such range is 0.05 eV wide. Within that stretch it comes nearest at 5.80 eV, where ε is 0.96 + 8.3i across c and −0.97 + 8.7i along c."]}, "run_times": {"this_property": ["r²SCAN single point with independent-particle optics (11 atoms, 588 k-points, 174 bands, k·p interpolation between the k-points): 3.9 min on 4 vCPUs (Intel Xeon)."]}}